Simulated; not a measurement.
{"formula": "Nb2CAs", "space_group": "P6_3/mmc", "property": "sound speeds, the Debye temperature, and rough estimates of the thermal conductivity", "method": {"name": "Christoffel's equation for sound, starting from the crystal as relaxed in BLYP", "program": "dft", "run_in": "BLYP", "by_quantity": ["Debye temperature, longitudinal speed of sound, transverse speed of sound: BLYP, from the elastic constants"], "in_general": "The elastic constants, from strained cells in the ground state's own method, give the speeds and the Debye temperature. Cahill's model gives the conductivity of a glass, and Slack's formula a rough one for the crystal, with no scattering calculated and the anharmonicity guessed from Poisson's ratio. In our test on 51 measured crystals, with r²SCAN's elastic constants, Slack's was typically off by a factor of 2.6, either way. The ground state's own program gives the stresses. Our own scripts fit the elastic constants to them, and apply the published formulas."}, "structure": {"cell": {"a": 3.399, "c": 12.072}, "sites": [["Nb", "4f", "1/3", "2/3", 0.5936], ["C", "2a", 0, 0, 0], ["As", "2c", "1/3", "2/3", 0.25]], "relaxed_in": "BLYP", "starting_structure": "a calculated one from the Materials Project"}, "values": {"longitudinal_sound_speed_of_a_polycrystal_in_km/s": 6.58, "shear_sound_speed_of_a_polycrystal_in_km/s": 3.79, "Debye_mean_of_the_sound_speeds_in_km/s": 4.19, "highest_sound_speed_in_any_direction_in_km/s": 6.88, "lowest_sound_speed_in_any_direction_in_km/s": 3.4, "acoustic_impedance_of_a_polycrystal_in_MRayl": 49.4, "Debye_temperature_from_the_elastic_constants_in_K": 505, "least_lattice_thermal_conductivity_at_300_K_by_Cahill's_model_in_W/(m_K)": 1.09, "lattice_thermal_conductivity_at_300_K_by_Slack's_formula_in_W/(m_K)": null}, "notes_on_the_results": {"notes": ["Sound, from the elastic constants by the DFT code's BLYP: in a polycrystal 6.58 km/s lengthwise and 3.79 in shear, from a bulk modulus of 181 GPa, a shear modulus of 108 GPa and a density of 7.50 g/cm³. Its acoustic impedance is 49.4 MRayl.", "The three waves' speeds in km/s are 6.28, 4.28 and 3.58 along a; 6.46, 4.28 and 4.28 along c. Over all directions they range from 3.40 to 6.88.", "Debye temperature: 505 K, from a mean speed of 4.19 km/s, which is over the single crystal's directions and weights the slowest waves most.", "Cahill's model gives 1.09 W/(m K) at 300 K for the conductivity that its lattice would have as a glass, which is roughly the least that it could have.", "In BLYP it is a metal, whose electrons carry and scatter heat, so Slack's estimate is left out."]}, "run_times": {"this_calculation": ["BLYP relaxation in a fixed cell for the elastic constants, 4 runs (8 atoms, 2,400 k-points): from 14 s (3 steps) to 49 s (5 steps) on 16 vCPUs, summing to 2.1 min."]}}